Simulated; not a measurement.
{"formula": "LiB3O5", "space_group": "Pna2_1", "property": "relaxed structure and ground state", "method": {"name": "r²SCAN+D4", "program": "dft", "in_general": "The crystal is relaxed with density functional theory in a plane-wave PAW code, using r²SCAN+D4, with spin. That is r²SCAN, a meta-GGA functional, with the D4 correction for dispersion forces. DFT starts from a learned potential's guess (PET-MAD or PET-OMat) where that lies near the starting structure, and from the starting structure too where the guess goes far. A few collinear magnetic orders are tried wherever a moment survives, and the relaxation keeps the starting symmetry unless such an order lowers it. All this is at 0 K, for perfectly ordered crystals, without zero-point energy, spin–orbit coupling or a Hubbard U. D4 adds an attraction between pairs of atoms, whose strength goes by their elements, their numbers of neighbours and their estimated charges, and a term for triples. For many elements the pairs' strength can change abruptly with the number of neighbours, which put steps of up to 40 meV per atom in the energies of their measured crystals as we scaled the cells. Such steps turned up with Be, Na, Mg, K, Ca, Cr, Mn, Fe, Co, Ni, Rb, Sr, Tc, Ru, Pd, In, Sn, Cs, Ba, Eu, Re, Os, Tl and Pb, though seldom with some of them. Smaller ones, of up to about 7 meV per atom, also turned up with some of the other elements, most often Mo and W."}, "structure": {"cell": {"a": 8.338, "b": 7.326, "c": 5.179}, "sites": [["Li", "4a", 0.0833, 0.0682, 0], ["B", "4a", 0.0093, 0.6649, 0.1387], ["B", "4a", 0.1569, 0.7491, 0.7598], ["B", "4a", 0.196, 0.4425, 0.9415], ["O", "4a", 0.0589, 0.7992, 0.965], ["O", "4a", 0.0859, 0.5031, 0.143], ["O", "4a", 0.1174, 0.2939, 0.7945], ["O", "4a", 0.1582, 0.874, 0.564], ["O", "4a", 0.2409, 0.5907, 0.7599]], "relaxed_in": "r²SCAN+D4", "starting_structure": "a measured one from the Crystallography Open Database", "before_relaxation": {"space_group": "Pna2_1", "cell": {"a": 8.444, "b": 7.378, "c": 5.142}, "sites": [["Li", "4a", 0.0872, 0.0667, 0], ["B", "4a", 0.0097, 0.6643, 0.1448], ["B", "4a", 0.1571, 0.7485, 0.7651], ["B", "4a", 0.1943, 0.4432, 0.9481], ["O", "4a", 0.0581, 0.7978, 0.9694], ["O", "4a", 0.0865, 0.5044, 0.152], ["O", "4a", 0.1161, 0.2954, 0.8008], ["O", "4a", 0.1613, 0.8748, 0.5707], ["O", "4a", 0.2388, 0.5903, 0.7646]]}}, "values": {"volume_Å3_per_atom": 8.79, "density_g_per_cm3": 2.51, "formation_energy_eV_per_atom": -2.608, "band_gap_eV": 7.21, "least_direct_gap_eV": 7.21, "magnetic_order": "none"}, "measured": ["Measured at 293 K: a = 8.444 Å, b = 7.378 Å and c = 5.142 Å (Acta Crystallographica B, 1997; COD 2101954). The relaxed volume is 1.2% smaller. In the measured cell, the relaxed fractional coordinates put every atom within 0.05 Å of its measured place."], "notes_on_the_results": {"notes": ["Relaxed LiB₃O₅: space group Pna2_1, 36 atoms in the primitive cell, 8.79 Å³ per atom, 2.51 g/cm³", "Neighbours: Li has 4 O (2 at 1.99, 1 at 2.00 and 1 at 2.08 Å) [LiO₄, with angles of 93 to 142°; 1 more O at 2.74 Å]. B1 and B2 have 3 O at 1.35 to 1.40 Å. B3 has 4 O (2 at 1.46 and 2 at 1.48 Å). O1, O3, O4 and O5 have 2 B at 1.36 to 1.48 Å (119 to 124° apart) and 1 Li at 1.99 to 2.08 Å. O2 has 2 B at 1.35 and 1.46 Å (124° apart). The shortest Li–Li distance is 3.10 Å.", "Formation energy: −2.608 eV per atom, from bcc Li (space group Im-3m), α-rhombohedral B (space group R-3m) and O₂ molecules.", "Magnetism: no moments survive from a start with parallel spins.", "Band gap (r²SCAN+D4): 7.21 eV, direct, at Γ."]}, "run_times": {"this_calculation": ["The learned potential PET-MAD, first guess at the structure, which DFT may not use (36 atoms): 16 s on 4 vCPUs (Intel Xeon).", "r²SCAN+D4 single point, 2 runs (36 atoms): 7 s (120 k-points) and 24 s (45 k-points, spin-polarised) on 16 vCPUs (AMD EPYC).", "r²SCAN+D4 relaxation (36 atoms, 45 k-points, 6 steps): 40 s on 16 vCPUs (AMD EPYC).", "r²SCAN+D4 single point with band energies (36 atoms, 36 k-points, bands at 81 k-points): 17 s on 16 vCPUs (AMD EPYC).", "r²SCAN+D4 single point with band energies (36 atoms, 36 k-points, bands at 5 k-points): 22 s on 4 vCPUs (AMD EPYC).", "Together these used 26 vCPU-minutes."]}}